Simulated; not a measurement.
{"formula": "Tl2LaPuS4", "space_group": "P2/m", "property": "magnetic ground state among collinear orders", "method": {"name": "r²SCAN+rVV10", "program": "dft", "known_error": "On compounds of Ce, Yb and the actinides in our tests, it told rightly whether a magnet has a net moment or is an antiferromagnet in 29 of 41, and gave moments to 30 of 43 that have no magnetic order."}, "notes": ["The moments are spins alone, and a site's is that within a sphere whose radius is about 0.4 of its atom's shortest bond.", "The values with spin–orbit coupling rest on a further run, with no atom moved and the spins started along c. All the others leave it out. A small change in an actinide's spin doesn't show that the coupling matters little.", "A partly filled 5f shell has several states in r²SCAN, and a calculation can end in one that is up to 0.1 eV per atom above the lowest, with another gap and another ranking of the magnetic orders.", "The moments on plutonium are the spins alone, without the orbital moment, which opposes the spin and is usually as large or larger. The real moments on plutonium, and their order, may be quite different, or they may vanish. With five 5f electrons plutonium's real moment is about 1 μB at most, and with six it is zero, so a larger spin here doesn't mean a larger real moment.", "r²SCAN puts the filled 5f levels of plutonium too high and the empty ones too low, so the real gap may be much wider than r²SCAN's.", "With spin–orbit coupling a gap in r²SCAN+rVV10 is usually too narrow, so it needn't be nearer the real one than the gap without."], "caution": "Some of these results are doubtful; see the notes after them.", "values": {"magnetic_order": "antiferromagnetic", "kind_of_order_is_decided_in_this_method": true, "net_moment_μB_per_formula_unit": 0.0, "site_moments_μB": {"Pu": [4.72, -4.72]}, "with_spin_orbit": {"sizes_of_spin_moments_μB": {"Pu": 4.53}}, "without_it_on_the_same_k_points": {"sizes_of_spin_moments_μB": {"Pu": 4.72}}, "list_of_orders": [{"order": "the ground state's order (spins opposed in all of the Pu–Pu pairs at 4.20 Å, all at 7.22 Å and none at 7.75 Å)", "energy_meV_per_magnetic_atom": -1.9}, {"order": "spins opposed in all of the Pu–Pu pairs at 4.20 Å, none at 7.22 Å and all at 7.75 Å", "energy_meV_per_magnetic_atom": -1.3}, {"order": "spins opposed in all of the Pu–Pu pairs at 4.20 Å, all at 7.22 Å and all at 7.75 Å", "energy_meV_per_magnetic_atom": -1.1}, {"order": "spins opposed in none of the Pu–Pu pairs at 4.20 Å, none at 7.22 Å and all at 7.75 Å", "energy_meV_per_magnetic_atom": -0.8}, {"order": "parallel spins", "energy_meV_per_magnetic_atom": 0}]}, "structure": {"cell": {"a": 7.222, "b": 4.198, "c": 7.753, "beta": 108.28}, "sites": [["Tl", "1a", 0, 0, 0], ["Tl", "1e", 0.5, 0.5, 0], ["La", "1f", 0, 0.5, 0.5], ["Pu", "1g", 0.5, 0, 0.5], ["S", "2m", 0.2433, 0, 0.7069], ["S", "2n", 0.2732, 0.5, 0.2967]], "relaxed_in": "r²SCAN+rVV10", "starting_structure": "a calculated one from the Alexandria database"}, "ground_state": {"method": "r²SCAN+rVV10", "program": "dft", "energy_above_hull_meV_per_atom": 9}, "notes_on_the_results": {"notes": ["By their coarse meshes of k-points, the list's energies can be several meV off.", "Spins are opposed in all of the Pu–Pu pairs at 4.20 Å. The spins form alternating (110) layers, 3.6 Å apart.", "This is the lowest state found from eight collinear starts. The list's distances and energies, per Pu, are from rougher runs with fewer k-points, on the structure relaxed from parallel spins. With the full k-points, and relaxed only where that promised a gain, this state lies 2.0 meV per Pu below parallel spins. Relaxing this order promised next to no gain, so its structure is the one to which the parallel start relaxed. The list leaves out further states, from −0.8 up."]}}